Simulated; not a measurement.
{"formula": "AcPS", "space_group": "Pnma", "property": "orbital make-up of the electronic states", "method": {"name": "r²SCAN+rVV10, with Löwdin's projections of the states", "program": "our DFT code", "known_error": "In our tests on 61 crystals, our DFT code and VASP agreed within 0.05 eV on a centre and 1 point on a share nine times in ten, but another choice of orbitals often changes a share by 10 to 60% of itself, and typically moves a centre by 0.1 eV, or by 0.3 for an early metal's d and 0.7 for a metal's p."}, "notes": ["Our DFT code projects the states on free atoms' orbitals, made orthogonal by Löwdin's method, and our own script averages over energy, so counts and shares are approximate.", "A shell's centre is the mean energy of the middle 80% of its filled states, over all its element's atoms, and its marks are the means around their 10% and 90% points. Its count includes its share of the bonds, so a formally empty shell has one too.", "Energies are from the valence-band top, and states are counted down to −12 eV, or −17 for Ac 6d, P 3p and S 3p. A shell may have gaps between its marks, so its centre is a mean and needn't be a level. Weight in a distant band can pull a mark far out, and the centre too.", "The shares of the highest filled and the lowest empty state are means over any states that are degenerate with them. Those within 0.3 eV can differ, since a flatter band nearby can outweigh that state.", "The rest of the states lies in shells that aren't named, such as most elements' outer s, or in no orbital, as between the atoms. Most metals' empty p shells aren't projected on, so their neighbours' counts and shares take in part of that weight.", "The d shell of Ac is wide enough to take in part of the neighbours' states, so its weight in the filled states can be too high.", "The f shell of Ac is empty in the free atom, so its count is mixed in from other states, and its weight in the filled states depends much on the projection.", "r²SCAN puts the empty f levels of Ac too low, so their share of the lowest empty states can be too high.", "The values leave out spin–orbit coupling."], "caution": "The crystal's structure or ground state is in some doubt; see the notes after the results.", "values": {"filled_shells": {"Ac 6d": {"electrons_per_atom": 1.9, "centre_eV": null, "lower_mark_eV": null, "upper_mark_eV": -1.1}, "Ac 5f": {"electrons_per_atom": 0.5, "centre_eV": -3.01, "lower_mark_eV": -9.2, "upper_mark_eV": -1.0}, "P 3p": {"electrons_per_atom": 3.5, "centre_eV": null, "lower_mark_eV": null, "upper_mark_eV": -0.9}, "S 3p": {"electrons_per_atom": 4.6, "centre_eV": -2.76, "lower_mark_eV": -4.3, "upper_mark_eV": -1.7}}, "shares_within_0.3_eV_of_the_valence_band_top_percent": {"P 3p": 57, "Ac 6d": 28, "Ac 5f": 7, "S 3p": 4, "the rest": 3}, "shares_within_0.3_eV_of_the_conduction_band_bottom_percent": {"Ac 6d": 58, "P 3p": 22, "Ac 5f": 7, "S 3p": 2, "the rest": 11}, "shares_of_the_highest_filled_state_percent": {"P 3p": 60, "Ac 6d": 30, "Ac 5f": 7, "S 3p": 1, "the rest": 2}, "shares_of_the_lowest_empty_state_percent": {"Ac 6d": 87, "Ac 5f": 6, "P 3p": 1, "the rest": 6}}, "structure": {"cell": {"a": 5.912, "b": 5.791, "c": 17.754}, "sites": [["Ac", "4c", 0.0204, 0.25, 0.1356], ["Ac", "4c", 0.4778, 0.25, 0.8496], ["P", "8d", 0.1821, 0.0534, 0.5027], ["S", "4c", 0.0178, 0.25, 0.3098], ["S", "4c", 0.4821, 0.25, 0.6795]], "relaxed_in": "r²SCAN+rVV10", "starting_structure": "a calculated one from the Alexandria database"}, "ground_state": {"method": "r²SCAN+rVV10", "program": "our DFT code", "energy_above_hull_meV_per_atom": 0, "magnetic_order": "none"}, "notes_on_the_results": {"notes": ["Part of Ac 6d lies far down, among the s bands, which pull its lower mark down to −12.8 eV, and can pull its centre too, which comes out at −4.38 eV, so neither is given as a value.", "Part of P 3p lies far down, among the s bands, which pull its lower mark down to −8.7 eV, and can pull its centre too, which comes out at −3.34 eV, so neither is given as a value.", "The remaining notes are on the crystal's structure and ground state.", "At its size, the gap in r²SCAN+rVV10 is typically 20 to 40% too narrow, by our tests, and can be under half the real one."]}, "run_times": {"this_property": ["Our DFT code, r²SCAN+rVV10 single point with density of states (24 atoms, 75 k-points, 400-point k-mesh for the density of states): 3.7 min on 16 vCPUs (Intel Xeon)."]}}